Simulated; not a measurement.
{"defect": "a regular O atom, as a place where a carrier may trap itself", "place": "4.1 Å into the amorphous InGa₃Zn₂O₈ from interface 1, amorphous InGa₃Zn₂O₈ under amorphous HfO₂", "stack": "amorphous HfO₂ on amorphous InGa₃Zn₂O₈", "series": ["regular sites of one stack as traps, in a stack of amorphous HfO₂ on amorphous InGa₃Zn₂O₈"], "model": "The clean cell has 260 atoms and is 11.0 × 11.0 Å in the plane. It repeats 14 Å of amorphous InGa₃Zn₂O₈ and 12 Å of amorphous HfO₂, with no vacuum. The periodic stack has 14 Å of amorphous InGa₃Zn₂O₈ and 12 Å of amorphous HfO₂, with two abrupt interfaces and no hydrogen. Both glasses were melted and quenched together, with walls to keep their cations from mixing, on the learned potential NEP89, and then annealed on the learned potential PET-MAD, while a restraint kept the layers from polarising along the normal. This one was chosen from 8 that r²SCAN relaxed, by their energies, gaps, built-in fields and odd coordinations. It was quenched as InGaZnO₄, and Ga then replaced half of the In, evenly in depth and on the sites with fewer neighbours. r²SCAN aged it by keeping whichever of 601 local disturbances lowered it, and relaxed its atoms and its period at a fixed area. The glass rearranged on that replacement, with atoms moving by up to 2.3 Å, so a site may have other neighbours than in the InGaZnO₄ stack. It is one model of many possible local structures.", "method": "Plane-wave PAW DFT in our DFT code, with waves that fade out about a cutoff of 510 eV and end at 561, the one k-point (¼, ¼, ¼) and 0.01 eV of Gaussian smearing. The meta-GGA r²SCAN and the screened hybrid HSE06 each relaxed all the atoms, at a fixed lattice. The learned potential PET-MAD, which knows no charge, relaxed 42 starts near this site and proposed 10 forms. Rough neutral single points, and then the relaxed states' orbitals, suggested which charges could be stable with the Fermi level between about 0.0 and 3.1 eV on HSE06's scale below. No charge past ±4 was tried, nor past ±2 in a cell that differs from the clean one only by an O atom or an added H. r²SCAN relaxed the likeliest forms, and some that were built by rule, with the charge +2, +1 or 0. In each charge that it held, it also relaxed any new form among the lowest two that another learned potential found from those forms and 32 or more distortions. That search had two rounds, whose starts and forms are counted together, repeats included. The second had more and other distortions, and handed up to twice as many forms to r²SCAN. HSE06 relaxed the lowest of them and further starts, with the charge +2, +1 or 0. Each charge's lowest state was then solved again, in every functional, with a free spin and a search for lower electronic states. A charge counts only if it stays at the defect. Its periodic images are removed by this study's own solution of Komsa and Pasquarello's model, with a Gaussian charge and a fitted dipole between layers of calculated permittivity, lined up at the far atoms. As a check, HSE06 relaxed each state again in a cell of twice the area, without that search. A layer's band edges are calculated apart, in the same functional on a k-mesh, and lined up by the potential at its inner atoms. They are the bulk material's, and lack a thin layer's confinement, though a monolayer's are those of the lone sheet. A crystal's have r²SCAN's shift from spin–orbit coupling, which nothing else has, and a glass's lie in the tails of its bands. No energy has vibrations or temperature.", "known_errors": "Against 10 measured levels of dangling bonds at Si and SiC under SiO₂, HSE06 was 0.58 eV off on average (28% of the gap). That failed our check, as it did no better between like cases than predicting no change. On Si its +1/0 levels were on average 0.31 eV too low (28%), and its 0/−1 levels 0.13 eV too high (12%). On SiC those of a C adatom over a second-layer C, which may not be the measured centre, were 2.01 eV too high (62%). Against 46 measured levels of main-group defects in bulk crystals, placed in the middle of such stacks' channels, HSE06 gave a value for 43, and was 0.13 eV off on average (7% of the gap). That missed our marks, but beat predicting no change between like cases. Against 24 measured levels of transition metals placed likewise, HSE06 was 0.18 eV off on average (13% of the gap). That passed our check. Against 9 measured levels in insulators, which are less surely assigned, HSE06 gave a value for 7, and was 0.54 eV off on average (8% of the insulator's calculated gap), mostly too low. That missed our marks, but beat predicting no change between like cases. Against 36 measured valence offsets at insulators, HSE06 was 0.73 eV off on average (36% of their size), mostly too low. That missed our marks, but beat predicting no change between like cases. HSE06's isotropic hyperfine couplings were a median of 22% from 9 measured ones. That missed our marks, but beat predicting no change between like cases. A 4×4 k-mesh moved r²SCAN's formation energies of seven defects by up to 0.03 eV (about 1%) in a stack on Si that is 12 Å wide, and a Si vacancy's by 0.18 eV (about 5%) in one of 11 Å. The search for forms had one round unless the method says two, and it can miss a lower one, above all in a glass. After one round, a harder search put some charge over 0.1 eV lower in r²SCAN in 18 of 70 random defects, by 0.55 eV on average (19% of those formation energies) and up to 1.3. After two, a third round did so in 8 of 50 others, by 0.47 eV on average (23% of those formation energies) and up to 1.0. A state with fewer than two unpaired electrons had our DFT code's light search for lower electronic states, and its standard one lowered none of 180 such states. In 139 defects, VASP's r²SCAN levels on the same structures differed by 0.02 eV on average (0.8% of the first layer's HSE06 gap).", "notes": ["In charge +1 the atoms ended in different forms in HSE06 and r²SCAN, so part of their difference is one of structure.", "The clean stack has this site as it stands, so the formation energies are only those of charging or reshaping it.", "A level within about 1 eV of an edge of amorphous InGa₃Zn₂O₈ may be that of a carrier which the glass traps by itself, beside the defect.", "In HSE06 the valence band of amorphous HfO₂ reaches into the gap of amorphous InGa₃Zn₂O₈, to 0.44 eV, so a level or a Fermi level under that lies in that band.", "In the cell of twice the area, the stack rearranged far from the defect in charge +1, so that gives no check."], "conventions": "Edges, levels and orbitals count from each functional's own valence edge of amorphous InGa₃Zn₂O₈, where that layer comes nearest to the defect. A formation energy has the Fermi level there. Atoms keep their numbers in the clean stack. The near atoms' places count from the defect's centre, with z across the layers. Each is at its periodic image nearest that, so a bond may cross the cell's edge. An IAO charge is an atom's charge in our DFT code's intrinsic atomic orbitals. A distortion includes any shift of whole layers against each other, which so small a cell can exaggerate.", "the_site_in_the_clean_stack_in_HSE06": {"atoms": [{"atom": "O95", "bonds_angstrom": ["Ga 1.968", "In 2.123", "In 2.154"], "bond_angles_degrees": [103.8, 117.4, 123.8], "iao_charge": -0.86}]}, "band_edges_eV": {"HSE06": {"amorphous InGa₃Zn₂O₈": {"valence": 0.0, "conduction": 2.86}, "amorphous HfO₂": {"valence": 0.44, "conduction": 5.99}}, "r²SCAN": {"amorphous InGa₃Zn₂O₈": {"valence": 0.0, "conduction": 1.71}, "amorphous HfO₂": {"valence": 0.33, "conduction": 4.77}}}, "lowest held charges as the Fermi level rises through the gap of amorphous InGa₃Zn₂O₈": {"HSE06": ["+1", "0"], "r²SCAN": ["+1", "0"]}, "charge_transition_levels": [{"charges": "+1/0", "eV": {"HSE06": 0.6, "r²SCAN": 0.21}, "against amorphous InGa₃Zn₂O₈": {"in the gap": ["HSE06", "HISS", "TASK", "r²SCAN"]}, "in_HSE06": {"both_charges_can_be_the_lowest": true, "note": "The two charges differ in their bonds, so the distortion and any relaxation energy include that rebonding, which may have a barrier.", "from the edges of amorphous InGa₃Zn₂O₈, eV": {"over_valence": 0.6, "under_conduction": 2.26}, "from the edges of amorphous HfO₂, eV": {"over_valence": 0.16, "under_conduction": 5.39}, "at the fixed atoms of charge +1": {"vertical_level_eV": 1.53, "relaxation_energy_eV": 0.93}}}], "charge_states": [{"charge": "+1", "formation_energy_eV": {"HSE06": -0.6, "r²SCAN": -0.21}, "in_HSE06": {"net_spin_moment_mu_B": 1, "atoms": [{"atom": "O95", "bonds_angstrom": {"Ga3": 1.914, "In26": 2.108, "In34": 2.11}, "bond_angles_degrees": [106.4, 115.0, 127.6], "iao_charge": -0.83, "iao_charge_in_the_clean_stack": -0.86}, {"atom": "O104", "bonds_angstrom": {"Ga19": 1.888, "Zn59": 1.929, "In28": 2.125}, "bond_angles_degrees": [95.3, 107.0, 130.3], "iao_charge": -0.74, "iao_charge_in_the_clean_stack": -0.95}, {"atom": "Ga2", "bonds_angstrom": {"O78": 1.879, "O212": 1.939, "O249": 1.946, "O90": 1.947, "O195": 2.025}, "iao_charge": 1.08, "iao_charge_in_the_clean_stack": 1.06}, {"atom": "O91", "bonds_angstrom": {"Hf147": 1.988, "Hf144": 2.102, "In23": 2.239}, "bond_angles_degrees": [91.3, 104.8, 148.9], "iao_charge": -0.78, "iao_charge_in_the_clean_stack": -0.76}, {"atom": "Zn51", "bonds_angstrom": {"O257": 1.861, "O114": 1.994, "O113": 2.045, "O196": 2.093}, "bond_angles_degrees": [83.6, 89.3, 96.9, 104.6, 118.0, 143.4], "iao_charge": 1.53, "iao_charge_in_the_clean_stack": 1.54}, {"atom": "O209", "bonds_angstrom": {"Ga33": 1.797, "Zn59": 1.916, "In34": 2.133}, "bond_angles_degrees": [96.3, 125.7, 137.0], "iao_charge": -0.89, "iao_charge_in_the_clean_stack": -1.03}, {"atom": "O64", "bonds_angstrom": {"Hf146": 2.073, "Hf173": 2.142, "Hf159": 2.229}, "bond_angles_degrees": [98.7, 100.8, 151.6], "iao_charge": -0.8, "iao_charge_in_the_clean_stack": -0.82}, {"atom": "Hf180", "bonds_angstrom": {"O199": 2.074, "O139": 2.074, "O87": 2.076, "O239": 2.108, "O92": 2.167, "O246": 2.203}, "iao_charge": 1.61, "iao_charge_in_the_clean_stack": 1.6}], "new_bonds_angstrom": {"Zn51–O113": 2.04, "O64–Hf173": 2.14, "O89–Hf174": 2.37, "O136–Hf147": 2.64}, "broken_bonds_angstrom": {"Ga2–O91": 2.64, "Zn51–O209": 3.27, "O64–Hf180": 2.97, "O89–Hf173": 2.89, "O109–Hf147": 3.02}, "largest_move_of_a_host_atom_angstrom": {"within 5 Å": 1.1, "beyond": 0.57}, "hirshfeld_spins": {"O104": 0.4, "O209": 0.19, "Zn59": 0.1, "O76": 0.09}, "hyperfine_couplings_MHz": [{"atom": "O104", "isotope": "O-17", "isotropic": -27.9, "principal_values": [-170.3, 43.0, 43.6]}, {"atom": "Zn59", "isotope": "Zn-67", "isotropic": -85.2, "principal_values": [-108.6, -88.3, -58.7]}, {"atom": "O209", "isotope": "O-17", "isotropic": -36.4, "principal_values": [-103.4, -3.2, -2.5]}, {"atom": "O76", "isotope": "O-17", "isotropic": -7.3, "principal_values": [-40.3, 9.0, 9.3]}], "localised_orbitals": [{"eV": 1.1, "spin": "down", "filling": 0.0, "share_on_the_near_atoms": 0.41, "largest_shares": {"O104": 0.36, "O209": 0.17, "Zn59": 0.13, "O76": 0.08}}], "included_correction_for_periodic_images_eV": 0.04, "near_atoms_angstrom": {"O95": [-0.05, 0.05, -0.07], "Ga3": [-1.8, 0.07, -0.84], "In34": [1.64, -1.01, -0.75], "In26": [0.33, 2.01, 0.59], "O105": [-1.46, 2.09, -0.68], "O80": [-2.2, -1.79, -0.41], "O119": [1.93, 0.55, -2.23], "O209": [1.17, -2.75, 0.38], "O188": [0.27, -2.26, -1.98], "O196": [2.82, -0.48, 0.99], "Zn59": [-0.55, -3.06, -0.42], "O191": [-0.81, 2.02, 2.33], "Ga11": [-1.17, 0.41, 3.0], "O78": [-2.46, -0.51, 2.13], "O101": [-1.98, -0.09, -2.74], "Zn51": [1.82, -0.68, 2.82], "Zn47": [-0.36, 2.64, -2.16], "O257": [0.13, -0.71, 3.6], "O249": [-3.61, 0.83, -0.06], "In28": [-2.68, -2.51, 1.62], "O104": [-1.09, -3.86, 1.26], "Ga2": [-4.11, 0.31, 1.75], "Ga33": [2.29, -3.65, 1.46], "O114": [2.47, -2.56, 2.95], "O90": [-4.76, -1.45, 1.22], "O113": [3.42, -0.28, 4.03], "In23": [4.47, -1.59, 2.5], "O195": [-3.94, 1.7, 3.21], "O212": [5.01, 0.67, 2.07], "Ga19": [-1.11, 5.27, 0.99], "O91": [-4.91, -0.98, 3.91], "Hf144": [5.17, 0.88, 4.24], "Hf147": [-4.2, -2.68, 4.65], "Hf146": [0.17, 4.09, 6.79], "Hf173": [-1.28, -4.06, 6.71], "O139": [0.03, -3.48, 8.15], "O64": [-1.29, 5.12, 7.84], "Hf159": [-2.35, 3.44, 8.84], "O239": [1.32, 4.95, 8.44], "O92": [0.97, -2.56, 10.3], "Hf180": [0.57, -4.63, 9.8], "O246": [-1.33, -3.7, 10.45], "O87": [2.47, -4.83, 10.59], "O199": [0.23, 5.16, 11.45]}}, "higher_forms_without_the_electronic_search": {"HSE06": [{"eV_higher": 0.07, "net_spin_moment_mu_B": 1, "new_bonds_angstrom": {"Zn51–O113": 2.05, "O89–Hf174": 2.8}, "broken_bonds_angstrom": {"Ga2–O91": 2.74, "Zn51–O209": 3.31}}]}}, {"charge": "0", "formation_energy_eV": {"HSE06": 0.0, "r²SCAN": 0.0}, "in_HSE06": {"net_spin_moment_mu_B": 0, "atoms": [{"atom": "O95", "bonds_angstrom": {"Ga3": 1.969, "In26": 2.123, "In34": 2.154}, "bond_angles_degrees": [103.7, 117.4, 123.7], "iao_charge": -0.86, "iao_charge_in_the_clean_stack": -0.86}], "largest_move_of_a_host_atom_angstrom": {"within 5 Å": 0.0, "beyond": 0.0}, "included_correction_for_periodic_images_eV": 0.0, "near_atoms_angstrom": {"O95": [0.0, 0.0, 0.0], "Ga3": [-1.8, 0.03, -0.79], "In26": [0.31, 2.0, 0.63], "In34": [1.67, -1.03, -0.88], "O105": [-1.47, 2.02, -0.67], "Zn51": [1.24, -1.16, 2.01], "O80": [-2.24, -1.76, -0.41], "O209": [1.16, -2.58, 0.54], "O196": [2.85, -0.48, 0.88], "O119": [1.93, 0.55, -2.28], "O188": [0.3, -2.32, -1.99], "Zn59": [-0.54, -3.1, -0.38], "O191": [-0.92, 2.03, 2.31], "Ga11": [-1.28, 0.42, 2.97], "O78": [-2.48, -0.62, 2.14], "O101": [-1.94, -0.1, -2.73], "Zn47": [-0.36, 2.6, -2.14]}}, "change of HSE06's formation energy in a cell of twice the area, eV": 0.0}], "charges_tried_and_not_held": {"HSE06": {"+2": "a hole lay in the stack's own filled states, wholly or in part"}, "r²SCAN": {"+2": "a hole lay in the stack's own filled states, wholly or in part"}}, "agreement_of_the_functionals": {"formation_energies_of_one_sign": "1 of 1"}, "run_times": ["r²SCAN relaxation in our DFT code (260 atoms): 227 s on 16 vCPUs (AMD EPYC).", "search of the defect's forms with the learned potential PET-MAD, 2 runs (260 atoms): 169 to 180 s each on 16 vCPUs (AMD EPYC).", "r²SCAN single point with a search for lower states in our DFT code (260 atoms): 201 s on 32 vCPUs (AMD EPYC).", "r²SCAN rough single points on the proposed forms in our DFT code, 3 runs (260 atoms): 159 to 281 s each on 16 vCPUs (AMD EPYC 9755).", "r²SCAN relaxation in our DFT code, 12 runs (260 atoms): 12 to 44 s each on one H100.", "relaxations with a learned potential, and not DFT, 3 runs (260 atoms): 8 to 18 s each on one shared H100.", "r²SCAN single point with a search for lower states in our DFT code, 2 runs (260 atoms): 19 to 25 s each on one H100.", "HSE06 relaxation in our DFT code (260 atoms): 405 s on 32 vCPUs (AMD EPYC).", "HSE06 single point with a search for lower states in our DFT code (260 atoms): 1,134 s on 32 vCPUs (AMD EPYC).", "HSE06 relaxation in our DFT code, 6 runs (260 to 520 atoms): 25 to 209 s each on one H100.", "HSE06 single point with a search for lower states in our DFT code, 3 runs (260 atoms): 69 to 87 s each on one H100.", "HISS single point with a search for lower states in our DFT code, 2 runs (260 atoms): 84 to 116 s each on one H100.", "HISS single point with a search for lower states in our DFT code (260 atoms): 1,857 s on 32 vCPUs (Intel Xeon).", "TASK single point with a search for lower states in our DFT code, 2 runs (260 atoms): 19 to 29 s each on one H100.", "TASK single point with a search for lower states in our DFT code (260 atoms): 219 s on 32 vCPUs (AMD EPYC).", "HSE06 relaxation in our DFT code (520 atoms): 54 s on one H200."]}